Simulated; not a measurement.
{"formula": "NbPt3", "space_group": "P2_1/m", "property": "electric field gradients and quadrupole couplings", "method": {"name": "r²SCAN", "program": "dft", "known_error": "In our tests on 74 crystals, 83 quadrupole couplings of various elements lay typically 10% from the measured ones, and within 25% four times in five, though small ones can be far off."}, "notes": ["The gradients are for atoms at rest. Vzz is the tensor's principal value of largest size. A coupling is the size of eQVzz/h, for the isotope's tabulated quadrupole moment Q (Stone, IAEA, INDC(NDS)-0833, 2021). A site's number counts its element's sites in the structure's order.", "Spin–orbit coupling is left out, which can move the gradients at and beside Pt. In our tests it moved some heavy elements' by next to nothing, and Bi's in Bi₂Se₃ by over half."], "caution": "Some of these results are doubtful; see the notes after them.", "values": {"sites": {"Nb1": {"Vzz_1e21_V_per_m2": 2.67, "asymmetry": 0.96, "Vzz_axis": "along b (towards a neighbouring Pt)", "isotope": "93Nb", "quadrupole_coupling_size_MHz": 20.7, "highest_NQR_line_MHz": 3.17}, "Nb2": {"Vzz_1e21_V_per_m2": 2.84, "asymmetry": 0.29, "Vzz_axis": "along b (towards a neighbouring Pt)", "isotope": "93Nb", "quadrupole_coupling_size_MHz": 22.0, "highest_NQR_line_MHz": 3.64}, "Pt1": {"Vzz_1e21_V_per_m2": null}, "Pt2": {"Vzz_1e21_V_per_m2": null}, "Pt3": {"Vzz_1e21_V_per_m2": null}, "Pt4": {"Vzz_1e21_V_per_m2": null}}}, "structure": {"cell": {"a": 4.897, "b": 5.568, "c": 9.343, "beta": 100.69}, "sites": [["Nb", "2e", 0.1199, 0.25, 0.3779], ["Nb", "2e", 0.287, 0.25, 0.8725], ["Pt", "2e", 0.7076, 0.25, 0.1282], ["Pt", "2e", 0.8919, 0.25, 0.6246], ["Pt", "4f", 0.2084, 0.0015, 0.1226], ["Pt", "4f", 0.381, 0.501, 0.626]], "relaxed_in": "r²SCAN", "starting_structure": "a calculated one from the Materials Project"}, "ground_state": {"method": "r²SCAN", "program": "dft", "energy_above_hull_meV_per_atom": 0, "magnetic_order": "none"}, "notes_on_the_results": {"notes": ["In 10²¹ V/m², Vzz comes out as −14.4 (asymmetry 0.21) at Pt1, +12.9 (asymmetry 0.82) at Pt2, −1.42 (asymmetry 0.78) at Pt3 and −3.55 (asymmetry 0.36) at Pt4. That isn't given as a value, since it's what is left of large parts that cancel, on which our codes have disagreed.", "By Löwdin's projections, Nb1's d orbitals hold 4.16 electrons, and dxy + dx²−y² − (dxz + dyz)/2 − dz² is +0.05, with z along the axis of Vzz; Nb2's d orbitals hold 4.13 electrons, and dxy + dx²−y² − (dxz + dyz)/2 − dz² is +0.08, with z along the axis of Vzz. These counts move charge from anions to cations, so they compare only between sites with like neighbours, and to about 0.03 electron. A positive imbalance makes Vzz more positive, but uneven p orbitals, which aren't counted, often outweigh it.", "Where the asymmetry is near 1, Vzz's sign and axis say little."]}, "run_times": {"this_property": ["r²SCAN single point with electric field gradients, 2 runs (16 atoms): 19 s (405 k-points) and 54 s (792 k-points) on 16 vCPUs (AMD EPYC).", "r²SCAN single point (16 atoms, 405 k-points): 56 s on 16 vCPUs (AMD EPYC).", "Together these used 34 vCPU-minutes."]}}